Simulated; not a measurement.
{"compound": "La(C11H17)3", "formula": "C33H51La", "g_per_mol": 586.7, "ligands_with_charges_guessed_from_their_bond_lengths": {"C11H17": "CCc1c(C)c(C)[c-](C)c1C, bound by 5 C"}, "crystal": "The start is a measured structure (at 158 K, William J. Evans et al., 2001, doi:10.1021/ic010554i; COD 4320648). As it's used here, it's in P-1 and is made of molecules, with 2 C33H51La in a primitive cell.", "method": "Plane-wave PAW DFT in VASP 6.6.1, at 520 eV, without spin–orbit coupling. rev-vdW-DF2 relaxed the crystal, with its cell and in its starting symmetry unless a mode at Γ proved clearly unstable, and the free molecule. r²SCAN-D4, r²SCAN+rVV10 and, in all but the dearest crystals, PBE0-D4 are single points on those structures. The compound is taken to stay this crystal and to evaporate whole: melting, other crystal forms, the loss of a ligand and decomposition weren't calculated, so a value doesn't show that it can be sublimed. Each molecule is in a cube that keeps it over 9 Å from its images, with a dipole correction. The crystal's k-mesh is 2×2×1 for its energies, in a primitive cell of 10.0×10.0×16.0 Å, and repeats over at least 10.5 Å for its relaxation. PBE0's exact exchange is cut off at 7 Å in both phases. No larger or smaller molecule was tried in the vapour. Its vibrations weren't calculated, so it has no vapour pressure, and the crystal's stability is untested.", "known_errors": ["In a check against measurements, rev-vdW-DF2 met our marks for enthalpies and temperatures, but missed our mark for changes between like compounds. They're mostly halides, carbonyls, cyclopentadienyls and β-diketonates, with no amide or alkoxide. Some vibrations, single points and gases' shapes were redone after its first scores.", "On 69 measured crystals the enthalpy's mean error was 13% in rev-vdW-DF2, 13% in r²SCAN-D4, 19% in r²SCAN+rVV10 and 11% in PBE0-D4, with biases of +8%, +3%, +17% and +3%. Part of that is the measurements', as two of one compound differ by 13% on average, in the 39 that have several. In rev-vdW-DF2 the change between 92 like pairs was off by 14 kJ/mol (81% of its mean size), with the right sign in 40 of the 53 changes of 10 kJ/mol or more.", "On 29, the kelvins at which a measured pressure is reached were off by 8%, 12%, 8% and 12%, in that order of methods, and the pressures by a mean 1.0, 1.6, 1.0 and 1.7 powers of ten. For the 16 metal-organics, hypothetical packings included, log10 of the calculated pressure over the measured one averaged +1.2, +1.9, +0.1 and +2.4, and 9 M(acac)3's entropies of sublimation were 12 to 20% too high, which r²SCAN+rVV10's high enthalpies offset.", "Hypothetical packings were off by 24% in 25 enthalpies and 15% in 6 temperatures, in rev-vdW-DF2. The worst temperature, ZrBr4's, was off by -44%.", "A second DFT program, our DFT code, repeated 44 early crystals' static energies on the same structures. It differed by a mean 1.5% in r²SCAN+rVV10, but was always lower in rev-vdW-DF2: by 4 to 7% for compounds with carbon, and by up to 18% for halides.", "In small crystals, 680 eV (six tested) or finer grids (five) moved the static energies by 0.6% at most. Another 3 Å on the least vacuum and the mesh's least repeat (eleven) moved them by up to 0.3%, or 2% in SbI3. A larger cell for the vibrations moved six crystals' entropies by up to 1.6%, and their lowest optical modes by up to 7%, but in 39 whose first cell had forces of over 0.04 eV/Å it moved the entropy by up to 6%, and in 17 of those a low mode by 10 to 58%. ", "For a random 30 early molecules of over 35 atoms, a longer search of the gas's shapes, from another seed, gained at most 0.6 kJ/mol (0.3% of the static energy). "], "spin": {"net_unpaired_electrons": "0", "about": "No other spin of the crystal's own molecule was calculated."}, "sublimation": [{"change": "La(C11H17)3, crystal → La(C11H17)3, gas", "static_energy_kJ_per_mol": {"rev-vdW-DF2": 175.7, "r²SCAN-D4": 151.5, "r²SCAN+rVV10": 182.6, "PBE0-D4": 137.8, "range": "44.8 kJ/mol, 28% of their mean size"}, "enthalpy_at_298_K_kJ_per_mol_guessed_as_2RT_less": {"rev-vdW-DF2": 170.8, "r²SCAN-D4": 146.5, "r²SCAN+rVV10": 177.7, "PBE0-D4": 132.9, "range": "44.8 kJ/mol, 29% of their mean size"}}], "parts_of_the_first_static_energy_kJ_per_mol": {"parting_the_rigid_molecules_in_rev-vdW-DF2": 180.6, "their_relaxing_in_the_gas_in_rev-vdW-DF2": -4.9, "the_D4_term_of_r²SCAN-D4": 106.2, "the_D4_term_of_PBE0-D4": 166.7}, "in_rev-vdW-DF2": {"mean_bonds_Å": {"measured": {"La–C": 2.914}, "relaxed_crystal": {"La–C": 2.919}, "gas": {"La–C": 2.919}}, "crystal": {"density_g_per_cm3": 1.394, "short_contacts_between_molecules_Å": {"H···H": 2.12, "C···C": 3.4, "C···H": 2.86}, "space_group": "P-1", "hall_symbol": "-P 1", "cell_Å_and_degrees": [9.959, 9.962, 16.016, 89.521, 89.854, 61.636], "fractional_sites": "La 0.8211 0.3552 0.7477; C 0.7265 0.2366 0.5517; C 0.7768 0.5291 0.9407; C 0.3287 0.0538 0.9300; C 0.5974 0.2653 0.9279; C 0.3998 0.5802 0.8433; C 0.0117 0.5659 0.6133; C 0.6728 0.6869 0.5695; C 0.0307 0.9197 0.6743; C 0.1600 0.1206 0.5922; C 0.7044 0.0151 0.7890; C 0.4185 0.5258 0.6418; C 0.0383 0.5756 0.8159; C 0.4808 0.8026 0.7328; C 0.0273 0.9669 0.8754; C 0.2714 0.2551 0.7335; C 0.6355 0.1850 0.6092; C 0.7179 0.6789 0.8907; C 0.1657 0.1784 0.9100; C 0.5965 0.2946 0.8357; C 0.5069 0.4396 0.7963; C 0.8926 0.5886 0.6773; C 0.7355 0.6447 0.6565; C 0.0530 0.0386 0.7202; C 0.1137 0.1287 0.6821; C 0.6538 0.1807 0.7728; C 0.5148 0.4159 0.7085; C 0.9036 0.5941 0.7656; C 0.6482 0.6912 0.7313; C 0.0536 0.0577 0.8082; C 0.1592 0.1965 0.7465; C 0.6087 0.2562 0.6941; C 0.7527 0.6533 0.7991; C 0.1164 0.1579 0.8243; H 0.7460 0.1841 0.4895; H 0.8404 0.2040 0.5784; H 0.6665 0.3614 0.5425; H 0.9017 0.4598 0.9353; H 0.7231 0.4603 0.9189; H 0.7500 0.5489 0.0078; H 0.3629 0.0642 0.9940; H 0.4109 0.0602 0.8862; H 0.3379 0.9396 0.9242; H 0.5129 0.2270 0.9445; H 0.5685 0.3687 0.9645; H 0.7088 0.1755 0.9506; H 0.3291 0.5539 0.8868; H 0.3213 0.6714 0.8012; H 0.4581 0.6289 0.8813; H 0.0483 0.4622 0.5755; H 0.1143 0.5602 0.6420; H 0.9673 0.6631 0.5688; H 0.6848 0.7854 0.5455; H 0.5503 0.7212 0.5669; H 0.7318 0.5936 0.5244; H 0.1316 0.8510 0.6352; H 0.0177 0.8402 0.7175; H 0.9316 0.9654 0.6318; H 0.2799 0.0308 0.5831; H 0.1546 0.2280 0.5701; H 0.0889 0.0937 0.5501; H 0.6036 0.9961 0.7882; H 0.7569 0.9776 0.8509; H 0.7835 0.9376 0.7422; H 0.3789 0.4680 0.5972; H 0.4771 0.5758 0.6046; H 0.3160 0.6213 0.6686; H 0.0030 0.6697 0.8610; H 0.1272 0.5778 0.7759; H 0.0940 0.4692 0.8527; H 0.4626 0.9118 0.7046; H 0.4344 0.8289 0.7963; H 0.4095 0.7669 0.6970; H 0.1324 0.9009 0.9126; H 0.9956 0.8847 0.8491; H 0.9374 0.0378 0.9202; H 0.3803 0.1617 0.7104; H 0.2989 0.2958 0.7913; H 0.2351 0.3471 0.6868; H 0.5247 0.2147 0.5790; H 0.6950 0.0594 0.6152; H 0.5941 0.7488 0.9005; H 0.7708 0.7454 0.9167; H 0.0866 0.1755 0.9577; H 0.1615 0.2906 0.9163"}, "gas": {"La(C11H17)3": {"search": "The learned potential OrbMol-v2 relaxed 40 shaken starts, with any groups turned, and no other isomer tried. DFT relaxed the shape that it has in the crystal's start, and the potential's lowest. They ended within 0.3 kJ/mol.", "ligand_atoms_at_bonding_distance": "La has 15 C", "dipole_D": 0.15, "structure_Å": "La 0.068 -0.075 0.051; C -0.276 -3.335 1.275; C 1.659 2.805 -1.177; C -3.577 3.355 -1.835; C 1.357 -0.314 -3.742; C 3.694 -0.306 -1.720; C -0.720 0.992 3.832; C 1.644 -0.931 3.637; C -3.120 -2.208 -1.062; C -3.403 -0.972 1.761; C -0.518 -2.760 -3.025; C 3.097 -2.626 0.482; C -0.143 3.489 1.810; C 3.809 0.362 1.678; C -2.278 0.193 -3.114; C -3.114 2.134 1.491; C 0.286 -3.796 -0.079; C 2.409 2.817 0.164; C -2.181 2.814 -1.477; C 1.329 -1.044 -2.429; C 2.399 -1.029 -1.479; C 0.302 1.076 2.736; C 1.409 0.175 2.649; C -2.643 -0.826 -0.718; C -2.789 -0.261 0.589; C 0.433 -2.094 -2.074; C 2.137 -2.036 -0.509; C 0.541 2.153 1.840; C 2.351 0.715 1.729; C -2.304 0.228 -1.612; C -2.601 1.145 0.488; C 0.898 -2.663 -0.855; C 1.785 1.900 1.180; C -2.245 1.443 -0.858; H -0.736 -4.160 1.845; H -1.069 -2.575 1.135; H 0.515 -2.900 1.906; H 0.614 3.131 -1.052; H 1.656 1.789 -1.618; H 2.124 3.467 -1.926; H -3.513 4.347 -2.309; H -4.201 3.445 -0.933; H -4.098 2.677 -2.529; H 2.281 -0.549 -4.302; H 1.333 0.786 -3.641; H 0.513 -0.603 -4.383; H 4.010 -0.436 -2.770; H 4.501 -0.705 -1.090; H 3.649 0.782 -1.544; H -1.400 0.128 3.736; H -1.340 1.896 3.885; H -0.221 0.886 4.812; H 1.957 -0.521 4.617; H 2.438 -1.622 3.318; H 0.737 -1.527 3.826; H -4.151 -2.352 -0.690; H -3.140 -2.373 -2.147; H -2.515 -3.017 -0.619; H -4.508 -0.982 1.677; H -3.165 -0.482 2.716; H -3.088 -2.024 1.836; H 0.063 -3.365 -3.748; H -1.118 -2.057 -3.614; H -1.205 -3.447 -2.518; H 3.224 -3.705 0.282; H 2.773 -2.541 1.531; H 4.090 -2.165 0.408; H -0.604 3.743 0.843; H 0.591 4.287 2.024; H -0.929 3.558 2.574; H 4.369 1.046 2.343; H 4.250 0.460 0.679; H 4.005 -0.656 2.035; H -2.897 1.007 -3.528; H -2.694 -0.747 -3.500; H -1.272 0.313 -3.548; H -4.220 2.151 1.450; H -2.772 3.156 1.286; H -2.846 1.885 2.526; H 1.038 -4.587 0.100; H -0.517 -4.269 -0.667; H 3.462 2.535 0.000; H 2.429 3.855 0.549; H -1.558 2.790 -2.389; H -1.695 3.534 -0.797"}}}, "run_times": ["r²SCAN single point on a molecule, to choose its spin, in VASP (85 atoms): 96 s on 32 vCPUs (AMD EPYC).", "rev-vdW-DF2 relaxation of a crystal and its cell in VASP (170 atoms): 4,544 s on 16 vCPUs (AMD EPYC).", "single points on a crystal, up to r²SCAN+rVV10, in VASP (170 atoms): 2,069 s on 16 vCPUs (AMD EPYC).", "single points on a crystal, up to PBE0, in VASP (170 atoms): 4,380 s on 16 vCPUs (AMD EPYC).", "rev-vdW-DF2 single point on a molecule in its crystal's shape, in VASP (85 atoms): 142 s on 32 vCPUs (AMD EPYC).", "a search of a molecule's shapes, with the learned potential OrbMol-v2 (85 atoms): 673 s on 8 vCPUs (AMD EPYC).", "rev-vdW-DF2 relaxation of a molecule in VASP, 2 runs (85 atoms): 1,303 to 1,558 s each on 32 vCPUs (AMD EPYC).", "single points on a molecule, up to r²SCAN+rVV10, in VASP (85 atoms): 534 s on 32 vCPUs (AMD EPYC).", "single points on a molecule, up to PBE0, in VASP (85 atoms): 439 s on 32 vCPUs (AMD EPYC)."]}